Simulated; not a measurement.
{"material": "amorphous GeO₂", "defect": "interstitial K", "method": "These results are calculated by density functional theory, in the hybrid HSE06 unless a key names another functional. The film is modelled by 6 periodic cells, with no surface, which were chosen from 11 for a low energy and a wide gap. First the learned potential PET-MAD-S 1.6 quenched them from the melt at about 60 K/ps, with springs to keep hot anions from pairing. r²SCAN then aged each by keeping whichever of over 100 local disturbances lowered it, and r²SCAN+rVV10 relaxed it to zero stress. Plain r²SCAN then relaxed its atoms once more. Each site is a random hollow of a cell. The film only relaxes about the defect, and isn't melted or annealed with it, so an impurity that was there during growth may be bonded otherwise. The search can move the defect by a bond or more, and to another place at each charge. Our plane-wave PAW DFT code relaxed each charge at fixed volume and spin, first in r²SCAN (500 eV) from distorted starts and from the neighbouring charges' structures, and then in HSE06 (450 eV) from the best of those, at the k-point (¼, ¼, ¼), with Γ too for the band edges. Spin–orbit coupling and zero-point motion are left out. Charged cells have Kumagai and Oba's correction, and vertical levels that of Gake et al., both in our own code, with the film's dielectric constants from perturbation theory in r²SCAN, at Γ in one to three of its cells.", "known_error": "In our tests, mostly on vacancies, H and main-group guests in oxides and nitrides, a site's thermodynamic level in HSE06 moved by 0.05 eV in VASP at the same structures (root mean square), by 0.2 in a cell four times as large, and by 0.2 with 60% more starts, which moved a mean of six sites by 0.1. Most hardly moved, and a few by 1 eV or more. Those starts moved HSE06's vertical levels by 0.4 eV, and formation energies in both HSE06 and r²SCAN by 0.2, apart from two sites in Si₃N₄. Where we compared them, HSE06's gaps of such cells lay from about 1.5 eV under measured ones (SiO₂ and AlN) to about 1 over (Nb₂O₅), so whether a level near an edge is in a real film's gap isn't settled.", "check_against_measurements": "In HSE06, eleven vertical levels in amorphous oxides were 0.9 eV from measured absorption, photoemission and detrapping energies (root mean square), which misses our bar of 0.6, though an absorption also has the attraction that these leave out. The error in a change was 1.2 eV, against 2.1 for predicting none. HSE06's thermodynamic levels in two silicate glasses failed against redox potentials in melts: under 80% of pairs were in order, and changes were worse than predicting none. A melt compensates each charge and these cells don't, and the errors follow the defect's charge, by about 1 eV for each unit.", "definitions": "A level is the Fermi level at which two relaxed charges are equal in energy, whatever barrier lies between them. A vertical level keeps the atoms of its first charge, and has no attraction between electron and hole. Each method's edges are its own highest filled and lowest empty levels of the same cell with nothing added. They can be tail states, and they and the film's own traps can lie on the miscoordinated atoms that a fast quench leaves. U is the level at which a charge gains an electron less that at which it loses one. It is given only at sites where every carrier is on or beside the defect, and the spin on the K changes in both steps with no bond between anions made or broken, so its mean needn't be the difference of the mean levels. A carrier counts as spread if under about half of it lies in a sphere of 15 atoms' volume. So small a cell can't hold a shallow, hydrogen-like state. A state with no unpaired electron is spin-restricted. Each method has its own state of each charge, which is the lowest that it found, except that one with a spread carrier has to be 0.7 eV lower to count, and one with a carrier trapped elsewhere 0.5 eV. Charges that weren't tried can be lower, as the film itself can trap further carriers. A bond is any contact within 0.45 Å of the covalent radii's sum that no third atom bridges at over 80°. Formation energies have the Fermi level at the method's own valence edge, and exchange atoms with bcc K. They leave out what the glass itself gained, where undoing the defect shows a gain. If the K held all the change, its formal valence would be the charge. An atom's spin or share is that in its Voronoi cell.", "charges_tried": ["+1", "0"], "site": "4 of 6", "place_angstrom": [5.19, 7.56, 4.3], "the_host_cells_atoms_by_number_of_bonds_in_r2scan": {"Ge": {"4": 35, "5": 1}, "O": {"2": 71, "3": 1}}, "structure_before_relaxing_made_from_the_r2scan_host": {"lattice_angstrom": [[11.869, 0.055, -0.05], [0.055, 12.059, -0.165], [-0.05, -0.165, 12.231]], "positions_angstrom": {"Ge1": [2.55, 2.88, 2.69], "Ge2": [0.16, 8.13, 9.55], "Ge3": [2.22, 9.86, 6.77], "Ge4": [2.23, 8.12, 4.3], "Ge5": [9.19, 2.96, 6.04], "Ge6": [11.21, 7.44, 3.66], "Ge7": [11.16, 3.97, 8.07], "Ge8": [5.9, 1.23, 11.0], "Ge9": [8.82, 8.25, 9.52], "Ge10": [4.68, 5.85, 8.45], "Ge11": [6.89, 10.37, 10.67], "Ge12": [6.5, 4.24, 6.69], "Ge13": [1.86, 4.73, -0.04], "Ge14": [11.54, 9.73, 1.49], "Ge15": [11.7, 7.22, 0.14], "Ge16": [7.9, 3.45, 0.23], "Ge17": [6.11, 8.48, 0.77], "Ge18": [5.13, 2.55, 4.39], "Ge19": [2.1, 11.96, 1.6], "Ge20": [2.7, 9.53, 9.87], "Ge21": [6.92, 7.27, 6.94], "Ge22": [1.34, 5.29, 4.46], "Ge23": [8.05, 2.07, 3.3], "Ge24": [4.08, 11.91, 5.46], "Ge25": [1.48, 6.04, 7.77], "Ge26": [4.33, 10.14, 2.8], "Ge27": [8.66, 8.74, 4.87], "Ge28": [9.0, 0.45, 7.82], "Ge29": [9.6, 11.22, 3.54], "Ge30": [2.97, 0.39, 11.22], "Ge31": [4.07, 6.73, 11.26], "Ge32": [6.05, 11.85, 8.08], "Ge33": [10.84, 10.35, 6.32], "Ge34": [8.56, 6.64, -0.04], "Ge35": [0.94, 2.29, 9.94], "Ge36": [9.85, 2.2, 10.27], "O37": [4.37, 1.22, 11.84], "O38": [3.28, 5.21, 11.53], "O39": [9.49, 7.68, 3.72], "O40": [2.87, 8.48, 5.87], "O41": [5.21, 7.05, 7.27], "O42": [9.08, 0.69, 3.06], "O43": [11.48, 9.03, -0.09], "O44": [8.48, 9.67, 10.5], "O45": [2.34, 1.27, 9.86], "O46": [1.59, 5.37, 6.18], "O47": [4.82, 11.51, 6.96], "O48": [8.25, 10.3, 4.19], "O49": [10.06, 11.11, 7.69], "O50": [2.01, 1.22, 2.9], "O51": [0.86, 10.82, 2.06], "O52": [10.17, 6.46, 0.57], "O53": [7.54, 5.65, 6.63], "O54": [7.71, 5.16, 0.26], "O55": [5.86, 9.32, 11.59], "O56": [7.14, 8.13, 5.43], "O57": [6.97, 11.96, 11.39], "O58": [2.97, 5.57, 8.55], "O59": [11.41, 1.43, 10.43], "O60": [11.81, 8.03, 2.08], "O61": [10.42, 8.44, 8.9], "O62": [5.25, 6.39, 10.01], "O63": [7.65, 2.96, 6.9], "O64": [6.16, 10.44, 9.09], "O65": [4.88, 11.04, 4.17], "O66": [0.99, 5.97, 0.82], "O67": [6.55, 1.58, 4.04], "O68": [5.6, 1.16, 9.27], "O69": [3.53, 10.83, 10.68], "O70": [0.2, 6.82, 10.7], "O71": [10.42, 4.11, 6.49], "O72": [7.63, 2.86, 1.83], "O73": [0.49, 8.37, 4.62], "O74": [2.22, 3.44, 1.09], "O75": [8.57, 6.8, 10.47], "O76": [0.52, 10.03, 7.06], "O77": [4.27, 3.02, 2.95], "O78": [3.05, 8.03, 10.7], "O79": [5.58, 4.02, 5.22], "O80": [4.06, 1.57, 5.38], "O81": [1.22, 7.71, 8.17], "O82": [4.9, 7.24, 0.55], "O83": [5.77, 9.34, 2.24], "O84": [9.91, 8.88, 6.08], "O85": [9.36, 2.65, 11.87], "O86": [0.59, 2.75, 8.27], "O87": [3.69, 11.22, 1.59], "O88": [1.74, 0.5, 0.17], "O89": [1.66, 3.67, 3.96], "O90": [2.48, 11.26, 5.71], "O91": [5.43, 4.32, 8.06], "O92": [10.85, 11.23, 4.78], "O93": [9.81, 1.43, 6.62], "O94": [7.74, 8.15, 8.17], "O95": [8.78, 1.07, 9.45], "O96": [2.99, 9.04, 3.05], "O97": [2.46, 6.46, 3.79], "O98": [8.94, 3.17, 4.34], "O99": [7.73, 7.87, 0.89], "O100": [10.05, 10.32, 2.1], "O101": [0.96, 9.63, 10.01], "O102": [9.92, 3.64, 9.26], "O103": [11.85, 5.51, 8.38], "O104": [7.47, 12.08, 7.09], "O105": [0.98, 3.76, 10.89], "O106": [3.17, 9.77, 8.22], "O107": [11.57, 5.76, 3.92], "O108": [6.6, 2.77, 11.36], "K109": [5.19, 7.56, 4.3]}}, "gap_in_hse06_ev": 5.14, "gap_in_r2scan_ev": 3.87, "levels": [{"charges": "+1/0", "above_valence_edge_in_hse06_ev": 4.87, "below_conduction_edge_in_hse06_ev": 0.27, "above_valence_edge_in_r2scan_ev": 3.82, "notes_on_hse06": ["Here a carrier lies mainly on the film's atoms beyond the defect's first neighbours at charge 0, in a trap that the film has anyway or that the defect made."]}], "states_in_hse06": [{"charge": "+1", "unpaired_electrons": 0, "lowest_of_the_charges_tried_at_fermi_levels": "below 4.87 eV", "formation_energy_in_r2scan_ev": -5.62, "correction_included_in_hse06_ev": 0.47, "bonds_of_the_added_K": "O at 2.69, O at 2.73, O at 3.02, O at 3.10 Å", "unpaired_electrons_tried_in_either_method": [0], "starts": {"HSE06": 2, "r²SCAN": 7}, "largest_force_ev_per_angstrom": 0.008, "relaxed_positions_of_atoms_that_moved_over_0.15_angstrom": {"O38": [3.38, 5.26, 11.78], "O47": [4.79, 11.64, 7.05], "O55": [5.92, 9.47, 11.63], "O59": [11.45, 1.52, 10.55], "O72": [7.62, 3.0, 1.9], "O105": [1.14, 3.8, 10.83], "O108": [6.53, 2.84, 11.48], "K109": [5.44, 5.42, 2.36]}}, {"charge": "0", "unpaired_electrons": 1, "carriers": "some trapped elsewhere in the film", "lowest_of_the_charges_tried_at_fermi_levels": "above 4.87 eV", "formation_energy_in_r2scan_ev": -1.8, "bonds_of_the_added_K": "O at 2.65, O at 2.74, O at 2.93, O at 3.05 Å", "atoms_with_most_spin": [{"atom": "Ge14", "spin": 0.47, "from_the_added_atom_angstrom": 7.0, "bonds": "O at 1.78, O at 1.90, O at 1.96, O at 2.05 Å"}, {"atom": "O43", "spin": 0.19, "from_the_added_atom_angstrom": 7.2, "bonds": "Ge at 1.90, Ge at 1.96, Ge at 2.12 Å"}, {"atom": "O51", "spin": 0.17, "from_the_added_atom_angstrom": 6.5, "bonds": "Ge at 1.72, Ge at 1.90 Å"}], "other_minima": [{"uncorrected_energy_over_this_in_hse06_ev": 0.37, "unpaired_electrons": 1, "carriers": "some spread over the cell"}, {"uncorrected_energy_over_this_in_hse06_ev": 0.47, "unpaired_electrons": 1}], "unpaired_electrons_tried_in_either_method": [1], "starts": {"HSE06": 4, "r²SCAN": 15}, "largest_force_ev_per_angstrom": 0.03, "relaxed_positions_of_atoms_that_moved_over_0.15_angstrom": {"Ge1": [2.47, 2.83, 2.82], "Ge2": [0.08, 8.08, 9.95], "Ge6": [11.26, 7.49, 3.33], "Ge11": [7.02, 10.5, 10.62], "Ge14": [11.46, 9.88, 0.9], "Ge15": [11.56, 6.95, 0.16], "Ge17": [6.19, 8.65, 0.72], "Ge19": [1.99, 11.91, 1.71], "Ge25": [1.4, 6.18, 7.84], "Ge27": [8.69, 8.66, 4.72], "Ge29": [9.59, 11.11, 3.32], "Ge33": [10.75, 10.35, 6.18], "O38": [3.24, 5.43, 12.09], "O39": [9.54, 7.64, 3.55], "O42": [9.01, 0.58, 2.85], "O43": [10.96, 8.62, -0.51], "O44": [8.58, 9.77, 10.41], "O45": [2.24, 1.05, 9.87], "O46": [1.2, 5.75, 6.16], "O48": [8.26, 10.2, 4.03], "O49": [9.92, 11.01, 7.56], "O50": [1.92, 1.2, 3.01], "O52": [10.01, 6.15, 0.42], "O54": [7.47, 5.21, 0.31], "O55": [6.0, 9.44, 11.54], "O58": [2.96, 5.56, 8.29], "O59": [11.42, 1.61, 10.63], "O60": [11.77, 8.01, 1.7], "O61": [10.45, 8.15, 9.01], "O62": [5.13, 6.05, 10.06], "O66": [0.65, 5.54, 0.91], "O70": [0.54, 6.67, 10.91], "O73": [0.52, 8.44, 4.29], "O75": [8.26, 6.9, 10.51], "O76": [0.43, 10.06, 6.94], "O78": [3.24, 7.98, 10.46], "O79": [5.72, 4.05, 5.09], "O81": [1.17, 7.77, 8.46], "O82": [5.0, 7.39, 0.47], "O83": [5.84, 9.5, 2.19], "O84": [9.94, 8.82, 5.93], "O85": [9.23, 2.76, 11.81], "O89": [1.7, 3.72, 4.11], "O91": [5.42, 4.31, 7.9], "O92": [10.73, 11.26, 4.67], "O96": [3.26, 8.9, 3.07], "O98": [9.08, 3.0, 4.29], "O100": [10.04, 10.17, 1.94], "O101": [0.95, 9.59, 10.3], "O103": [11.91, 5.43, 8.51], "O104": [7.45, 12.26, 7.08], "O105": [1.45, 3.69, 10.79], "O106": [3.0, 9.94, 8.23], "O107": [11.63, 5.83, 3.68], "O108": [6.43, 2.81, 11.47], "K109": [4.94, 5.59, 2.42]}}]}